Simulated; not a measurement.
{"formula": "LaIrAl2", "space_group": "Cmcm", "property": "relaxed structure and formation energy", "method": {"name": "r²SCAN", "program": "dft", "known_error": "On alloys and other crystals with few anions or none in our tests, it missed measured formation enthalpies by 0.05 eV per atom and volumes by 1.5% on average. Its competing phases and elements may have used one too. Put on one zero, their energies agreed within 0.13 meV per atom in nine of ten, but about one magnetic run in fifty ended in another state."}, "notes": ["A learned potential took the relaxation's first steps, and DFT finished it. No distortion of lower symmetry was looked for, except any that an order of spins or orbitals brings, so the crystal may be unstable against one.", "The values with spin–orbit coupling rest on a further run, with no atom moved. All the others leave it out.", "The hull is built from a list of measured and predicted phases of these elements, in the same method. Most of those were relaxed by a learned potential and then loosely by DFT, which in a few left the potential's cell as it was.", "In our tests the cohesive energies of 22 transition metals missed by 0.4 eV per atom on average, and a compound carries its elements' errors in proportion.", "The states at the Fermi level are averaged over about 0.1 eV.", "The formation energy is relative to double hcp La, fcc Ir and fcc Al.", "Our list of phases has no other structure of this formula, so none was compared."], "structure": {"cell": {"a": 4.236, "b": 10.854, "c": 7.287}, "sites": [["La", "4c", 0, 0.0547, 0.25], ["Ir", "4c", 0, 0.7855, 0.25], ["Al", "8f", 0, 0.327, 0.0586]], "relaxed_in": "r²SCAN", "before_relaxation": {"source": "a calculated one from the Alexandria database", "space_group": "Cmcm", "cell": {"a": 4.257, "b": 10.606, "c": 7.379}, "sites": [["La", "4c", 0, 0.0581, 0.25], ["Ir", "4c", 0, 0.7856, 0.25], ["Al", "8f", 0, 0.3328, 0.0574]]}}, "values": {"formation_energy_eV_per_atom": -0.872, "energy_above_hull_meV_per_atom": 0, "cohesive_energy_eV_per_atom": 5.43, "band_gap_eV": 0.0, "states_at_fermi_level_per_eV_per_atom": 0.72, "unenhanced_sommerfeld_coefficient_mJ_per_K2_per_mol_of_atoms": 1.7, "density_g_per_cm3": 7.63, "volume_Å3_per_atom": 20.94, "magnetic_order": "none", "formation_energy_with_spin_orbit_eV_per_atom": -0.871, "band_gap_with_spin_orbit_eV": 0.0, "states_at_fermi_level_with_spin_orbit_per_eV_per_atom": 0.66, "dimensions_of_bonding": 3, "is_polar": false, "nearest_neighbours_Å": {"Ir–Al": 2.56, "La–Ir": 2.92}, "neighbours": {"La": "3 Ir (1 at 2.92 and 2 at 3.28 Å), 10 Al (2 at 3.27, 4 at 3.35 and 4 at 3.54 Å) and 2 La at 3.83 Å", "Ir": "6 Al (2 at 2.56 and 4 at 2.58 Å) and 3 La (1 at 2.92 and 2 at 3.28 Å)", "Al": "3 Ir (1 at 2.56 and 2 at 2.58 Å), 3 Al (1 at 2.79 and 2 at 2.83 Å) and 5 La (1 at 3.27, 2 at 3.35 and 2 at 3.54 Å)"}, "lowest_mixture_of_other_formulas": [{"formula": "La2Ir3Al9", "space_group": "Cmcm", "share_of_atoms": 0.636, "formation_energy_eV_per_atom": -0.887, "structure_is_from": "the Materials Project"}, {"formula": "La5Ir3Al2", "space_group": "I2_13", "share_of_atoms": 0.227, "formation_energy_eV_per_atom": -0.77, "structure_is_by_analogy": true}, {"formula": "LaIrAl", "space_group": "Pnma", "share_of_atoms": 0.136, "formation_energy_eV_per_atom": -0.888, "structure_is_by_analogy": true}], "energy_above_that_mixture_meV_per_atom": -12}, "notes_on_the_results": {"notes": ["The relaxed crystal is itself among the listed phases, one built by analogy with a form of LaIrIn₂.", "No lower state came from starting with parallel or opposed spins."]}, "run_times": {"relaxation_and_ground_state": ["The learned potential PET-MAD, first guess at the structure, which DFT may not use (8 atoms): 10 s on 4 vCPUs (Intel Xeon).", "r²SCAN single point, 9 runs (8 atoms): from 9 s (240 k-points, light settings) to 22 s (240 k-points, spin-polarised, light settings) on 4 vCPUs (AMD EPYC), summing to 2.2 min.", "r²SCAN single point, 4 runs (16 atoms, spin-polarised, light settings): from 12 s to 23 s (both of those: 120 k-points) on 16 vCPUs (AMD EPYC), summing to 65 s.", "r²SCAN relaxation, 2 runs (8 atoms): 13 s (240 k-points, 6 steps) and 15 s (540 k-points, 5 steps) on 16 vCPUs (AMD EPYC).", "r²SCAN single point with band energies (8 atoms, 300 k-points, bands at 244 k-points): 14 s on 16 vCPUs (AMD EPYC).", "r²SCAN single point with density of states (8 atoms, 108 k-points, 864-point k-mesh for the density of states): 18 s on 4 vCPUs (AMD EPYC).", "r²SCAN+SOC single point with density of states (8 atoms, 108 k-points, 864-point k-mesh for the density of states): 20 s on 16 vCPUs (AMD EPYC).", "Together these used 44 vCPU-minutes."]}}